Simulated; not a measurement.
{"formula": "HgSe", "space_group": "P3_221", "property": "point defect", "of": {"defect": "Hg vacancy"}, "method": {"name": "HSE06 supercell at one k-point, with the atoms held where r²SCAN+rVV10 left them after a search in PBEsol, and corrected for its size", "program": "VASP 6.6.1, with our DFT code for the band gap and the permittivities, and pydefect 0.10.1 for the correction", "known_error": "This sort of defect wasn't checked systematically, but donors' levels deeper than 0.1 eV were 0.3 eV from measured ones on average, and anion vacancies' 0.5 eV; it binds localised holes less deeply than our study in r²SCAN, by up to 2 eV in the widest gaps."}, "notes": ["Charges from +2 to −2 were calculated, in a supercell of 54 atoms whose images lie 12.3 Å apart. There, at one mean-value k-point, away from Γ, VASP relaxed 23 defect structures with PBEsol, and then, with r²SCAN+rVV10, the best at each charge that the defect held. A relaxation stops, often at its first step in the second functional, once it is predicted to gain under 4 meV more in the first or 8 meV in the second, and that gain is counted. One that runs out of steps may have up to 50 meV left. The size correction (after Kumagai and Oba) uses a static permittivity of 20 to 29 by axis.", "At a charge of 0 or above, the vacancy's holes can bond the anions around it in many ways. So further starting structures brought those anions together, or moved one towards the empty site. The most promising new structures, if any, were also relaxed in r²SCAN+rVV10, and count where it finds them clearly lower. A still lower one isn't ruled out.", "Only the nearest neighbours are listed, so longer bonds may be left out.", "The remaining notes are on the crystal's structure and ground state.", "Without spin–orbit coupling, a narrow gap in r²SCAN+rVV10 of a compound of Sb, Te, Hg or Tl can be too wide as well as too narrow."], "structure": {"cell": {"a": 4.299, "c": 9.793}, "sites": [["Hg", "3a", 0.3041, 0, "2/3"], ["Se", "3b", 0.4857, 0, "1/6"]], "relaxed_in": "r²SCAN+rVV10", "starting_structure": "a calculated one from the Materials Project"}, "values": {"host_band_gap_eV": 1.42, "stable_charges": [2, 0, -2], "transition_levels": [{"charges": "+2/0", "above_valence_band_eV": 0.67, "below_conduction_band_eV": 0.76}, {"charges": "0/-2", "above_valence_band_eV": 0.69, "below_conduction_band_eV": 0.73}]}, "ground_state": {"method": "r²SCAN+rVV10", "program": "our DFT code", "energy_above_hull_meV_per_atom": 0, "magnetic_order": "none"}, "notes_on_the_results": {"notes": ["VASP then ran HSE06 on six of the defect's structures and on the perfect cell, with the atoms held. Those are the states that were stable in r²SCAN or might become so, and the hybrid hasn't tested any other charge. The valence-band top is the perfect cell's highest level, moved by r²SCAN's step from its k-point to the true top, and the gap of 1.4 eV is HSE06's by our DFT code. These values leave out spin–orbit coupling, which narrows the ground state's gap by 0.02 eV.", "As the Fermi level rises through the gap, the defect's charge goes from +2 to 0, then −2. (+2/0) lies 0.67 eV above the valence-band top and 0.76 eV below the conduction-band bottom. It takes more than one electron at once (negative U), and there the charge +1 lies 0.63 eV higher. (0/−2) lies 0.69 eV above the valence-band top and 0.73 eV below the conduction-band bottom. It takes more than one electron at once (negative U), and there the charge −1 lies 0.17 eV higher.", "Counting from the valence-band top, the study from r²SCAN+rVV10's energies, in the same gap, has (+2/0) at 0.48 eV; (0/−1) at 0.56 eV; (−1/−2) at 0.59 eV. That study's energy at a charge of −1 isn't plain r²SCAN's, whose self-interaction tends to spread a carrier. The trapped hole's energy is taken from its orbital, as calculated in the same structure without that carrier.", "At a charge of −2, its 2 nearest Se (at first 2.52 Å away) move about 0.05 Å inwards. At a charge of 0, one Se atom nearby moves 1.2 Å towards the site, and then has 1 Se at 2.44 Å and 2 Hg at 2.64 to 2.74 Å. At a charge of +2, one Se atom nearby moves 2.4 Å, into the empty site, and then has 2 Se at 2.33 to 2.41 Å.", "With self-interaction taken out, the study in r²SCAN traps a hole 0.59 eV from the valence-band top, at a charge of −1. Methods can differ by half an eV or more on such a carrier, even on one structure."]}, "run_times": {"this_property": ["Our DFT code, r²SCAN single point, 2 runs (6 atoms): 6 s (81 k-points) and 8 s (243 k-points) on 4 vCPUs.", "Our DFT code, r²SCAN single point with band energies, 5 runs (6 atoms): from 3 s (81 k-points, bands at 19 k-points) to 16 s (81 k-points, bands at 69 k-points) on 4 vCPUs, summing to 39 s.", "Our DFT code, HSE06 single point with band energies (6 atoms, 144 k-points, bands at 2 k-points): 47 s on 16 vCPUs (AMD EPYC).", "Our DFT code, r²SCAN DFPT Γ-point phonons, permittivity and Born charges with their ground state (6 atoms, 196 k-points, further k-points of its own for the field's response): 79 s on 4 vCPUs (AMD EPYC 9R45).", "pydefect, finite-size charge corrections, 32 runs: 1 to 5 s each on 4 vCPUs, summing to 78 s.", "Its runs, timed or not, include those on the perfect crystal, and the semilocal search for the defect's structures."]}}